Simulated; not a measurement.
{"formula": "La3ZnAlS7", "space_group": "P6_3", "property": "point defect", "of": {"defect": "F on S's site", "site": ["S", "6c", 0.1037, 0.5831, 0.2723]}, "method": {"name": "HSE06 supercell at one k-point, with the atoms held where r²SCAN left them after a search in PBEsol, and corrected for its size", "program": "VASP 6.6.1, with our DFT code for the band gap and the permittivities, and pydefect 0.10.1 for the correction"}, "notes": ["Charges from +1 to −1 were calculated, in a supercell of 48 atoms whose images lie 10.3 Å apart. There, at one mean-value k-point, away from Γ, VASP relaxed twelve defect structures with PBEsol, and then, with r²SCAN, the best at each charge that the defect held. A relaxation stops, often at its first step in the second functional, once it is predicted to gain under 4 meV more in the first or 8 meV in the second, and that gain is counted. One that runs out of steps may have up to 50 meV left. The size correction (after Kumagai and Oba) uses a static permittivity of 14.9 to 16.4 by axis. Of three sites it is on the one that is lowest at a charge of +1, by 0.40 and 0.79 eV in PBEsol. Its other charges were started only there, and on another site its levels may differ.", "Only the nearest neighbours are listed, so longer bonds may be left out.", "The remaining notes are on the crystal's structure and ground state.", "The gap in r²SCAN is typically 20 to 30% too narrow, by our tests."], "caution": "Some of these results are doubtful; see the notes after them.", "values": {"host_band_gap_eV": 3.31, "stable_charges": [1, -1], "further_charges_may_be_stable": true, "transition_levels": [{"charges": "+1/-1", "above_valence_band_eV": 2.79, "below_conduction_band_eV": 0.52}]}, "structure": {"cell": {"a": 10.277, "c": 6.118}, "sites": [["La", "6c", 0.1377, 0.3752, 0], ["Zn", "2a", 0, 0, 0.0635], ["Al", "2b", "1/3", "2/3", 0.4189], ["S", "2b", "1/3", "2/3", 0.7827], ["S", "6c", 0.0927, 0.2486, 0.5334], ["S", "6c", 0.1037, 0.5831, 0.2723]], "relaxed_in": "r²SCAN", "starting_structure": "a calculated one from the Materials Project"}, "ground_state": {"method": "r²SCAN", "program": "our DFT code", "energy_above_hull_meV_per_atom": 7, "magnetic_order": "none"}, "notes_on_the_results": {"notes": ["VASP then ran HSE06 on four of the defect's structures and on the perfect cell, with the atoms held. Those are the states that were stable in r²SCAN or might become so, and the hybrid hasn't tested any other charge. The valence-band top is the perfect cell's highest level, moved by r²SCAN's step from its k-point to the true top, and the gap of 3.3 eV is HSE06's by our DFT code.", "As the Fermi level rises through the gap, the defect's charge goes from +1 to −1. (+1/−1) lies 2.79 eV above the valence-band top and 0.52 eV below the conduction-band bottom. It takes more than one electron at once, but there the charge 0 lies 0.05 eV higher, so near that a negative U isn't shown.", "Counting from the valence-band top, the study from r²SCAN's energies, in the same gap, has (+1/0) at 2.65 eV; (0/−1) at 2.81 eV. That study's energy at a charge of 0 isn't plain r²SCAN's, whose self-interaction tends to spread a carrier. The trapped electron's energy is taken from its orbital, as calculated in the same structure without that carrier. Not all of that study's levels are settled.", "At a charge of +1, it has 1 Al at 1.78 Å and 2 La at 2.70 to 3.00 Å, where S had 1 Al at 2.25 Å and 3 La at 2.87 to 3.06 Å (of which 1 La is now 3.81 Å away), and lies 0.6 Å off the site. At a charge of −1, it has 1 Al at 1.79 Å and 2 La at 2.65 to 2.97 Å, where S had 1 Al at 2.25 Å and 3 La at 2.87 to 3.06 Å (of which 1 La is now 3.87 Å away), and lies 0.6 Å off the site.", "With self-interaction taken out, the study in r²SCAN traps an electron 0.66 eV from the conduction-band bottom, at a charge of 0. Methods can differ by half an eV or more on such a carrier, even on one structure.", "Much of the conduction-band bottom lies on La, whose 4f levels r²SCAN misplaces, so the defect's levels are less sure than usual.", "HSE06 often makes so wide a gap too narrow, by a few tenths of an eV or, in the widest, by over 2 eV, so levels may lie further from one edge or both than is given, and one just inside the true gap may be missed.", "The remaining notes are on the crystal's structure and ground state.", "The crystal's relaxation moved far from the starting structure."], "on_the_method": {"known_error": "Twenty donors' levels were 0.13 eV from measured ones on average, but the eight deeper than 0.1 eV were 0.3 off and the worst 1.2."}}, "run_times": {"this_property": ["Our DFT code, r²SCAN single point (24 atoms, 36 k-points): 20 s on 4 vCPUs (AMD EPYC).", "Our DFT code, HSE06 single point with band energies (24 atoms, 36 k-points, bands at 4 k-points): 4.5 min on 32 vCPUs (AMD EPYC).", "Our DFT code, r²SCAN single point with band energies (24 atoms, 45 k-points, bands at 4 k-points): 27 s on 4 vCPUs (AMD EPYC).", "Our DFT code, r²SCAN DFPT Γ-point phonons, permittivity and Born charges with their ground state (24 atoms, 45 k-points, further k-points of its own for the field's response): 2.3 min on 16 vCPUs (AMD EPYC).", "pydefect, finite-size charge corrections, 20 runs: 2 to 4 s each on 4 vCPUs (AMD EPYC), summing to 60 s.", "Its runs, timed or not, include those on the perfect crystal, and the semilocal search for the defect's structures."]}}